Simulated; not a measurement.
{"material": "amorphous SiO₂/largely crystalline HfO₂ with an oxide layer of 75% Ba and 25% Sc", "family": "dipole layers between amorphous silica and largely crystalline hafnia", "design": {"dopant": "Ba", "codopant": "Sc", "share": 25}, "added_cations_1e14_per_cm2": {"Ba": 5.44, "Sc": 1.81}, "method": "Learned potentials made this structure. NEP89 quenched the two films, and PET-MAD relaxed them, and then, with every mass set to 25 u, melted the middle of the stack at 5000 K, held it at 3200 K for 4.5 ps, cooled it to 1400 K in 9 ps and then to 100 K, and relaxed it. r²SCAN at 500 eV (PAW, Γ point, dipole correction) then relaxed it for up to 12 steps, towards 0.12 eV/Å. Atoms tagged 0 stayed where the potentials put them, and those tagged 2 moved as one body. The undoped stacks' and crystalline oxides' values were calculated beforehand in the DFT code, with the same PAW files. A threshold shift is the vacuum step of a blank, which is the same stack with a layer of HfO₂, less this stack's.", "check_against_measurements": "This method missed its check: for six elements, differences between mean shifts were 0.32 V off, where 0.25 was allowed and predicting no change gives 0.44. That supports a large change's direction, and not its size. The other quantities are unchecked. No measured shift was compared for Ba. Measured with Sc alone, in other stacks: −0.05 V for a whole film of its oxide, with fixed charge taken out (Adachi et al., ECS Transactions 11(4), 157, 2007).", "limits": "There is no silicon channel, gate metal or fixed charge, and the layer was put at the interface by hand. The potentials have no explicit long-range electrostatics. PET-MAD's energies favour large dipoles more than r²SCAN's do, so it probably exaggerates differences between layers. The slab's free faces can set its gap. The melt's height is fixed by an assumed volume for each oxide, which the added thickness mostly repeats.", "note": "This is one small glass. Its step scatters from glass to glass by 0.6 to 1.2 V, depending on the layer, so only the mean of many is a prediction. A state's shares are as the DFT code divides it among the atoms, and another division would give other shares.", "zero_of_the_shifts": "The blank only adds HfO₂ to HfO₂, which should shift nothing, yet its vacuum step lies 0.26 ± 0.05 V from that of the stack with no layer, for an unknown cause. So the zero of these shifts is unsure by about that much, and those from the blank were mostly more negative than the measured ones.", "threshold_shift_of_all_cells_V": {"mean": -1.13, "standard_error": 0.088, "cells": 126, "mean_from_the_stack_with_no_layer": -0.873}, "r2SCAN": {"vacuum_step_hafnia_less_silica_eV": -0.653, "slab_gap_eV": 4.354, "highest_filled_state_shares": {"O": 0.92, "Si": 0.01, "Hf": 0.01, "Ba": 0.05, "Sc": 0.0}, "lowest_empty_state_shares": {"O": 0.63, "Si": 0.19, "Hf": 0.04, "Ba": 0.13, "Sc": 0.0}, "threshold_shift_V": -0.906, "largest_force_left_eV_per_angstrom": 0.108, "dopants": {"Ba": {"effective_coordination_number": 5.09, "oxygen_bond_angstrom": 2.67, "share_of_its_oxygens_on_Si": 0.52, "share_of_its_oxygens_on_Hf": 0.57}, "Sc": {"effective_coordination_number": 5.46, "oxygen_bond_angstrom": 2.099, "share_of_its_oxygens_on_Si": 0.0, "share_of_its_oxygens_on_Hf": 1.0}}, "Si_O_Si_bridges": 43, "oxygens_on_one_Si": 10, "O_O_bonds": 0}, "structure_from_the_learned_potentials": {"cell_angstrom": [10.5, 10.5, 30.0], "elements": "O O Si O O O O Si Si O O Si O O O Si O O Si Si Si O O Si O O O Si O O Si Si O O O O O Si Si O O O Si Si O O Si O O Si O O O O O O O O O Si O Si Si O O O O Si Si O O Si O Hf O Hf O Hf Hf O O Hf Hf O O O O Hf O O O O O O O Hf O Hf O Hf O Hf O O Hf O O Hf O O O Hf O Hf O O O O O Hf O O O Hf O O O O Hf Hf O Hf Hf Hf O O O Hf O O O O O Hf O Ba O Ba Ba O O Sc O Ba O O O Ba Sc O Ba", "tags": "01110100010100111001001000001100110001001010111011101010000110101111011111221112112122221122211211111212211122222222111112111212122112122221122211111111111111111", "positions_angstrom": [[2.293, 9.936, 7.449], [7.756, 0.425, 10.295], [0.938, 4.781, 16.989], [2.601, 5.297, 11.143], [10.026, 10.475, 7.654], [8.124, 4.45, 13.259], [7.614, 9.796, 6.346], [3.198, 8.731, 6.855], [0.568, 2.601, 8.922], [4.19, 1.137, 12.926], [9.346, 1.275, 5.558], [3.922, 10.462, 11.771], [1.461, 1.271, 8.93], [9.196, 4.045, 5.689], [5.929, 3.137, 12.79], [6.454, 6.238, 10.125], [8.913, 6.892, 13.143], [6.15, 9.936, 8.501], [1.002, 10.329, 8.349], [7.512, 2.936, 13.112], [3.392, 6.002, 7.731], [3.493, 7.612, 8.008], [7.829, 2.009, 14.36], [0.441, 7.893, 6.055], [5.853, 1.203, 6.54], [0.282, 7.858, 7.696], [1.754, 5.787, 7.798], [6.083, 5.442, 6.997], [7.876, 5.717, 10.833], [5.036, 0.326, 10.665], [0.398, 6.431, 8.507], [9.341, 2.633, 6.478], [5.27, 5.286, 10.756], [3.95, 3.074, 10.988], [2.081, 8.043, 5.783], [0.166, 2.857, 7.38], [4.703, 9.292, 6.373], [3.877, 4.578, 10.338], [6.062, 10.117, 6.885], [10.09, 9.16, 5.474], [3.583, 3.686, 13.56], [6.029, 2.026, 9.0], [1.004, 5.082, 10.823], [9.2, 10.286, 6.249], [0.855, 9.437, 9.716], [1.144, 3.84, 9.768], [0.984, 9.901, 11.278], [9.614, 5.577, 7.911], [10.195, 0.51, 11.482], [4.359, 2.723, 12.538], [9.644, 2.278, 9.641], [6.267, 6.156, 8.44], [0.156, 5.622, 15.879], [4.55, 5.86, 6.53], [2.392, 0.236, 11.374], [10.116, 6.56, 5.543], [7.469, 5.895, 6.224], [5.995, 3.833, 7.001], [8.076, 2.392, 7.458], [6.254, 0.546, 9.66], [4.131, 8.909, 12.174], [9.087, 5.544, 6.334], [8.994, 1.368, 10.765], [3.85, 4.76, 8.701], [0.832, 8.865, 12.45], [10.332, 4.881, 11.937], [6.162, 7.741, 10.704], [8.789, 5.598, 12.246], [6.465, 2.39, 7.483], [8.367, 2.346, 11.869], [0.484, 6.439, 10.082], [5.663, 8.223, 12.232], [0.018, 0.233, 15.422], [8.232, 0.366, 20.202], [4.661, 0.478, 22.517], [8.153, 1.74, 24.096], [10.082, 8.32, 17.199], [1.018, 0.662, 20.421], [9.359, 10.161, 16.891], [6.399, 2.891, 24.525], [0.435, 3.182, 16.92], [4.668, 5.404, 14.007], [9.899, 4.326, 22.994], [1.177, 10.014, 18.749], [4.66, 5.728, 22.512], [9.906, 0.449, 24.47], [1.15, 0.483, 22.512], [4.655, 6.987, 24.093], [1.354, 2.317, 19.408], [6.698, 6.796, 20.037], [9.909, 8.141, 24.523], [8.156, 8.456, 22.71], [4.658, 8.455, 22.704], [9.711, 1.734, 20.584], [4.341, 2.379, 19.617], [4.654, 1.74, 24.096], [6.714, 1.636, 19.934], [4.286, 6.28, 16.92], [9.59, 6.787, 20.164], [4.854, 0.646, 20.382], [3.025, 7.917, 17.187], [1.151, 1.741, 24.095], [6.514, 9.355, 12.94], [1.15, 3.207, 22.703], [1.152, 6.991, 24.09], [2.923, 10.182, 20.792], [1.526, 7.526, 19.742], [9.967, 2.983, 18.946], [6.41, 0.45, 24.468], [4.653, 3.202, 22.701], [2.902, 5.698, 24.455], [9.906, 9.578, 22.996], [8.149, 5.733, 22.513], [2.902, 4.321, 22.991], [8.15, 3.206, 22.705], [1.145, 5.731, 22.51], [6.316, 4.402, 20.878], [4.276, 7.564, 19.754], [2.88, 4.961, 20.783], [8.118, 5.446, 20.371], [4.927, 4.959, 18.508], [2.903, 8.138, 24.521], [5.638, 2.308, 17.11], [4.766, 5.753, 20.367], [6.417, 9.768, 20.854], [6.404, 5.698, 24.469], [8.083, 4.089, 18.807], [6.403, 8.14, 24.526], [1.008, 5.725, 20.369], [6.409, 9.573, 22.999], [8.161, 0.483, 22.514], [2.903, 8.81, 18.927], [6.072, 3.178, 18.743], [6.402, 4.325, 22.996], [8.174, 9.334, 18.841], [9.901, 2.892, 24.523], [2.903, 0.449, 24.463], [8.155, 6.988, 24.097], [2.902, 2.89, 24.521], [5.85, 7.504, 17.299], [9.98, 9.718, 20.846], [1.155, 8.458, 22.699], [9.9, 5.699, 24.465], [2.906, 9.574, 22.996], [9.054, 1.279, 18.193], [2.992, 2.274, 17.467], [4.63, 10.024, 18.714], [8.021, 6.67, 15.938], [1.334, 7.898, 15.072], [0.447, 4.979, 18.561], [5.634, 5.25, 15.658], [10.168, 8.395, 19.21], [9.942, 4.359, 20.855], [8.923, 9.455, 13.335], [3.456, 6.495, 14.964], [2.563, 4.87, 16.998], [5.606, 6.835, 13.063], [10.443, 2.588, 14.482], [6.202, 8.449, 19.029], [7.893, 9.539, 15.8], [5.936, 0.415, 15.327]]}, "structure_after_r2SCAN": {"cell_angstrom": [10.5, 10.5, 30.0], "elements": "O O Si O O O O Si Si O O Si O O O Si O O Si Si Si O O Si O O O Si O O Si Si O O O O O Si Si O O O Si Si O O Si O O Si O O O O O O O O O Si O Si Si O O O O Si Si O O Si O Hf O Hf O Hf Hf O O Hf Hf O O O O Hf O O O O O O O Hf O Hf O Hf O Hf O O Hf O O Hf O O O Hf O Hf O O O O O Hf O O O Hf O O O O Hf Hf O Hf Hf Hf O O O Hf O O O O O Hf O Ba O Ba Ba O O Sc O Ba O O O Ba Sc O Ba", "tags": "01110100010100111001001000001100110001001010111011101010000110101111011111221112112122221122211211111212211122222222111112111212122112122221122211111111111111111", "positions_angstrom": [[2.293, 9.936, 7.449], [7.758, 0.438, 10.286], [0.893, 4.513, 16.814], [2.601, 5.279, 11.146], [10.026, 10.475, 7.654], [8.047, 4.44, 13.19], [7.614, 9.796, 6.346], [3.198, 8.731, 6.855], [0.568, 2.601, 8.922], [4.174, 1.074, 12.878], [9.346, 1.275, 5.558], [3.919, 10.402, 11.726], [1.461, 1.271, 8.93], [9.196, 4.045, 5.689], [5.926, 3.055, 12.626], [6.445, 6.227, 10.121], [8.967, 6.834, 13.104], [6.15, 9.936, 8.501], [1.002, 10.329, 8.349], [7.48, 2.904, 13.082], [3.392, 6.002, 7.731], [3.493, 7.612, 8.008], [7.749, 2.017, 14.359], [0.441, 7.893, 6.055], [5.853, 1.203, 6.54], [0.282, 7.858, 7.696], [1.754, 5.787, 7.798], [6.083, 5.442, 6.997], [7.873, 5.708, 10.796], [5.018, 0.31, 10.625], [0.398, 6.431, 8.507], [9.341, 2.633, 6.478], [5.251, 5.281, 10.773], [3.935, 3.027, 10.9], [2.081, 8.043, 5.783], [0.166, 2.857, 7.38], [4.703, 9.292, 6.373], [3.868, 4.554, 10.329], [6.062, 10.117, 6.885], [10.09, 9.16, 5.474], [3.572, 3.611, 13.45], [6.029, 2.026, 9.0], [1.005, 5.066, 10.812], [9.2, 10.286, 6.249], [0.855, 9.405, 9.677], [1.162, 3.842, 9.743], [0.987, 9.856, 11.237], [9.614, 5.577, 7.911], [10.219, 0.479, 11.43], [4.35, 2.647, 12.448], [9.645, 2.289, 9.643], [6.267, 6.156, 8.44], [0.103, 5.262, 15.643], [4.55, 5.86, 6.53], [2.391, 0.187, 11.33], [10.116, 6.56, 5.543], [7.469, 5.895, 6.224], [5.995, 3.833, 7.001], [8.076, 2.392, 7.458], [6.256, 0.548, 9.658], [4.115, 8.845, 12.108], [9.087, 5.544, 6.334], [9.012, 1.356, 10.759], [3.85, 4.76, 8.701], [0.827, 8.784, 12.365], [10.31, 4.825, 11.888], [6.148, 7.734, 10.657], [8.782, 5.553, 12.202], [6.465, 2.39, 7.483], [8.431, 2.306, 11.906], [0.496, 6.434, 10.08], [5.672, 8.224, 12.186], [-0.045, 0.029, 15.244], [8.194, 0.057, 20.023], [4.622, 0.142, 22.309], [8.114, 1.404, 23.888], [10.038, 8.031, 16.975], [0.974, 0.359, 20.224], [9.351, 9.907, 16.732], [6.36, 2.555, 24.317], [0.44, 2.902, 16.784], [4.698, 5.328, 13.814], [9.86, 3.99, 22.786], [1.112, 9.732, 18.532], [4.621, 5.392, 22.303], [9.867, 0.114, 24.262], [1.11, 0.148, 22.304], [4.616, 6.652, 23.885], [1.322, 2.033, 19.252], [6.661, 6.498, 19.822], [9.869, 7.805, 24.315], [8.117, 8.12, 22.502], [4.618, 8.119, 22.496], [9.67, 1.427, 20.405], [4.319, 2.1, 19.468], [4.614, 1.404, 23.888], [6.678, 1.32, 19.747], [4.241, 6.052, 16.751], [9.565, 6.502, 20.019], [4.819, 0.348, 20.183], [2.962, 7.68, 16.978], [1.111, 1.405, 23.887], [6.477, 9.433, 12.811], [1.11, 2.872, 22.495], [1.113, 6.655, 23.882], [2.881, 9.863, 20.578], [1.492, 7.229, 19.52], [9.931, 2.702, 18.789], [6.37, 0.114, 24.26], [4.613, 2.866, 22.493], [2.863, 5.362, 24.247], [9.866, 9.242, 22.788], [8.109, 5.398, 22.304], [2.862, 3.985, 22.783], [8.111, 2.871, 22.497], [1.105, 5.395, 22.302], [6.278, 4.1, 20.669], [4.23, 7.249, 19.486], [2.844, 4.668, 20.564], [8.087, 5.168, 20.186], [4.892, 4.674, 18.302], [2.864, 7.802, 24.313], [5.609, 2.088, 16.96], [4.725, 5.46, 20.159], [6.373, 9.45, 20.647], [6.364, 5.362, 24.261], [8.054, 3.805, 18.633], [6.364, 7.804, 24.318], [0.981, 5.44, 20.177], [6.369, 9.238, 22.791], [8.122, 0.147, 22.306], [2.853, 8.54, 18.724], [6.066, 2.907, 18.608], [6.362, 3.989, 22.787], [8.151, 9.042, 18.64], [9.861, 2.556, 24.315], [2.864, 0.113, 24.255], [8.115, 6.652, 23.889], [2.863, 2.554, 24.313], [5.809, 7.267, 17.092], [9.943, 9.401, 20.641], [1.116, 8.122, 22.491], [9.86, 5.364, 24.257], [2.867, 9.238, 22.788], [9.013, 1.008, 18.024], [2.984, 2.07, 17.325], [4.589, 9.754, 18.502], [7.966, 6.476, 15.74], [1.234, 7.595, 14.881], [0.377, 4.736, 18.366], [5.598, 5.048, 15.461], [10.128, 8.084, 19.01], [9.91, 4.05, 20.645], [8.912, 9.392, 13.23], [3.437, 6.324, 14.78], [2.51, 4.664, 16.826], [5.703, 6.869, 13.062], [10.383, 2.448, 14.381], [6.163, 8.168, 18.832], [7.876, 9.333, 15.633], [5.92, 0.261, 15.233]]}, "run_times": ["melt and quench of 2 cells with the learned potential PET-MAD, 64 runs (161 atoms): 2,143 to 4,355 s each on 4 vCPUs (AMD EPYC, Intel Xeon).", "r²SCAN relaxation, 127 runs (161 atoms): 105 to 1,159 s each on 16 vCPUs (AMD EPYC, Intel Xeon).", "HSE06 single point, 4 runs (161 atoms): 403 to 1,160 s each on 16 vCPUs (AMD EPYC, Intel Xeon)."]}